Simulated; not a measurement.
{"defect": "a vacancy of Ru", "place": "in the electrode's outer plane at interface 1", "stack": "amorphous SiO₂ between Ru(0001) electrodes with 1.1 more O per nm²", "series": ["The electrode's outermost Ru site at interface 1, in a stack of amorphous SiO₂ between Ru(0001) electrodes with 1.1 more O per nm², by what takes it", "A vacancy of Ru, in a stack of amorphous SiO₂ between Ru(0001) electrodes with 1.1 more O per nm², by its depth"], "model": "The clean cell has 185 atoms and an area of 95 Å², with sides of 9.8 and 9.8 Å. It repeats the electrode and the oxide with no vacuum, so it's a shorted capacitor with two interfaces, whose outer planes of metal are 21.1 Å apart. The electrode is 5 atomic planes of hcp Ru(0001). It has r²SCAN's lattice. The oxide has 1 O atom beyond its formula for each interface. The learned potential PET-MAD melted the oxide and cooled it over 19 ps to its bulk's density, with springs that kept the electrode whole, the silica fully bonded and the layers from mixing. r²SCAN took the lowest of 2 such stacks, tried 14 local disturbances on it (none of the last round lowered it by over 0.06 eV), and relaxed its atoms and period. A later switch of two bonds lowered it by 0.7 eV, and is included. It is one model, and a real interface has many structures. A barrier comes from a straight line through the oxide's inner potentials, extended towards the metal, though in a glass they can bend. ", "method": "Plane-wave PAW DFT, with waves that fade out about a cutoff of 510 eV and end at 561, a shifted 2×2×1 k-mesh and 0.2 eV of Gaussian smearing, extrapolated to none. The meta-GGA r²SCAN relaxed all the atoms. The screened hybrid HSE06, the meta-GGA LAK and the GGA PBEsol are single points on its structures. Each functional's last run had a search for lower electronic states, and a free spin unless a note says otherwise. A hybrid gives the oxide the widest gap of these, and is the least suited to the metal. The learned potential PET-MAD relaxed 15 starts at this site. r²SCAN relaxed 2 of the resulting forms. Before r²SCAN's lowest form was chosen, another learned potential relaxed 64 distortions of the best so far, which gave no new form to try. The lattice is the clean stack's. Every formation energy includes r²SCAN's step to a 4×4×1 mesh, which is +0.05 eV. The oxide's band edges are its bulk's in the same functional, lined up by the potential at its inner atoms. A glass's lie in the tails of its bands. The cell is neutral, so any charge on the defect comes from the electrodes, whose Fermi level sets it. Every value is for this cell's 10.5 × 10¹³ defects per cm², with no correction to a lone defect. Inside the oxide that density favours smaller charges, lowers a positive defect's levels and raises a negative one's. No value has vibrations or temperature.", "known_errors": "Against 10 measured barriers for electrons, in stacks with stoichiometric interfaces, HSE06 was 1.34 eV off on average (42% of their size), mostly too low. That failed our check, as it did no better between like cases than predicting no change. Against 8 measured barriers for electrons, in stacks with oxidised interfaces, HSE06 was 0.80 eV off on average (25% of their size), mostly too low. That failed our check, as it did no better between like cases than predicting no change. A defect's shift of the barrier had the measured sign in 9 of 9 cases in HSE06, as a median over sites, though 7 of those medians were under 0.1 eV. No formation energy or size of a shift was checked. Where this model's barriers differ from a real gate's, a defect inside the oxide can take another charge there, and its energy differs by about its charge times that. In r²SCAN, doubling the cell's area (at one k-point) lowered the formation energies of charged defects inside the oxide by 0.07 to 0.21 eV in HfO₂ (four cases, averaging 3.5% of their mean size) and by 0.4 to 0.5 eV in SiO₂ (three, 23%). It moved two in amorphous Al₂O₃ by −0.1 and +0.7 eV, the second of which had rebuilt the small cell's glass, and two at an interface by up to 0.06 eV. A harder search, from other random starts, agreed within 0.02 eV in 22 of 23 sampled cases, and lowered one O vacancy in a glass by 1.4 eV (23%). Both used only PET-MAD. Further starts from another learned potential lowered 5 of 50 cases by over 0.1 eV, by a median of 0.4 eV (19%) and up to 4.8, and the method says whether this case had those. No search annealed, so a lower form can still be missed, above all in a glass.", "notes": ["With a free spin HSE06 makes a false magnet of this electrode (0.32 μB on its average atom), so its values here have no spin."], "conventions": "A formation energy exchanges atoms with hcp Ru. A solid element has its r²SCAN structure and no spin, and a hybrid's energy for a metal is a doubtful zero. Edges and peaks count from the Fermi level, and the near atoms' places from the defect, with z rising through the oxide from interface 1 to 2. The barrier runs from the Fermi level to the oxide's conduction edge. The bands' shift fades towards a far electrode because the two are shorted. The barrier's shift follows that of the bands back to the nearer interface, and a positive one raises the electrode's effective work function.", "the_site_in_the_clean_stack_in_r²SCAN": [{"atom": "Ru74", "bonds_angstrom": ["O 2.23", "Ru 2.56", "Ru 2.58", "Ru 2.62", "Ru 2.65", "Ru 2.67", "Ru 2.72", "Ru 2.73", "Ru 2.76", "Ru 2.79"], "bader_charge": 0.14}], "formation_energy_eV": {"HSE06": 1.14, "LAK": 0.77, "r²SCAN": 1.09, "PBEsol": 1.25}, "electron_barrier_of_the_clean_interface_eV": {"HSE06": 3.34, "LAK": 2.76, "r²SCAN": 3.07, "PBEsol": 2.79}, "shift_of_that_barrier_eV": {"HSE06": -0.05, "LAK": -0.05, "r²SCAN": -0.04, "PBEsol": -0.03}, "agreement_of_the_functionals": {"formation_energy": "the same sign in all, with a spread of 0.48 eV, or 45% of its mean size", "shift_of_the_barrier": "the same sign in all, with a spread of 0.02 eV"}, "relaxed_structure": {"r²SCAN": {"bonds_angstrom": {"O165": {"Si127": 1.63, "Ru70": 2.07, "Ru73": 2.19}, "Ru60": {"Ru62": 2.59, "Ru44": 2.61, "Ru73": 2.62, "Ru46": 2.65, "Ru43": 2.66, "Ru57": 2.66, "Ru32": 2.68, "Ru56": 2.7, "Ru49": 2.7, "Ru59": 2.73, "Ru48": 2.74}, "Ru57": {"Ru71": 2.62, "Ru44": 2.62, "Ru70": 2.64, "Ru46": 2.66, "Ru40": 2.66, "Ru60": 2.66, "Ru41": 2.66, "Ru58": 2.71, "Ru56": 2.72, "Ru54": 2.74, "Ru53": 2.75}, "Ru46": {"Ru63": 2.59, "Ru75": 2.6, "Ru44": 2.61, "Ru60": 2.65, "Ru57": 2.66, "Ru45": 2.66, "Ru33": 2.67, "Ru49": 2.71, "Ru58": 2.71, "Ru47": 2.73, "Ru50": 2.73}, "Ru70": {"O165": 2.07, "Ru56": 2.54, "Ru66": 2.59, "Ru53": 2.6, "Ru57": 2.64, "Ru73": 2.64, "Ru69": 2.66, "Ru67": 2.77, "Ru71": 2.87}, "Ru73": {"O165": 2.19, "Ru56": 2.59, "Ru60": 2.62, "Ru72": 2.62, "Ru59": 2.63, "Ru70": 2.64, "Ru62": 2.75, "Ru69": 2.75, "Ru61": 2.78}}, "distances_across_the_vacancy_angstrom": {"O165–Ru70": {"now": 2.07, "clean": 2.1}, "O165–Ru73": {"now": 2.19, "clean": 2.55}, "Ru57–Ru70": {"now": 2.64, "clean": 2.58}, "Ru46–Ru63": {"now": 2.59, "clean": 2.58}, "Ru46–Ru75": {"now": 2.6, "clean": 2.59}, "Ru60–Ru62": {"now": 2.59, "clean": 2.6}}, "new_bonds_between_host_atoms_angstrom": {"Ru73–O165": 2.19}, "largest_move_of_a_host_atom_angstrom": {"within 5 Å": 0.63, "beyond": 0.29}, "near_atoms_angstrom": {"O165": [1.47, 1.0, 1.6], "Ru60": [-0.26, 1.38, -2.01], "Ru46": [-1.0, -1.17, -2.01], "Ru62": [-1.8, 1.88, 0.02], "Ru57": [1.58, -0.54, -2.0], "Ru73": [0.88, 2.47, 0.08], "O181": [1.1, -1.67, 1.76], "Ru63": [-2.57, -0.78, 0.02], "Ru75": [-0.66, -2.72, 0.05], "Ru70": [2.78, 0.64, 0.04], "Ru71": [1.97, -2.12, 0.05], "Si127": [1.41, -0.3, 2.58], "Ru49": [-2.89, 0.76, -2.02], "O184": [0.21, -0.16, 3.65], "Ru56": [2.35, 2.07, -2.02], "Ru58": [0.86, -3.15, -2.01], "Ru44": [0.1, -0.1, -4.12], "Ru48": [-2.14, 3.38, -2.0], "Ru59": [0.46, 4.01, -2.01], "Ru50": [-3.65, -1.84, -2.01], "Ru61": [-1.03, 4.48, 0.03], "Ru66": [-4.45, 1.2, 0.03], "Ru47": [-1.79, -3.78, -2.0], "Ru53": [4.25, 0.11, -2.04], "Ru54": [3.5, -2.49, -2.04], "Ru69": [3.53, 3.19, 0.02], "Ru67": [4.65, -1.41, 0.01], "Ru32": [-1.77, 1.85, -4.17], "Ru72": [1.24, -4.76, 0.03], "Ru43": [0.84, 2.5, -4.15], "Ru33": [-2.51, -0.75, -4.16], "Ru40": [2.72, 0.54, -4.14], "Ru45": [-0.66, -2.7, -4.16], "Ru41": [1.98, -2.04, -4.16]}}}, "electrons": {"HSE06": {"oxide_edges_nearest_the_defect_in_the_clean_stack_eV": {"valence": -4.13, "conduction": 3.34}, "bader_charges": {"O165": -1.41, "Ru60": 0.04, "Ru57": 0.03, "Ru46": 0.04, "Ru70": 0.21, "Ru73": 0.18}, "their_changes_from_the_clean_stack": {"O165": -0.02, "Ru60": -0.03, "Ru57": -0.03, "Ru46": 0.0, "Ru70": 0.04, "Ru73": 0.11}, "shift_of_the_oxide's_bands_eV_by_distance_from_that_interface": {"5 Å": -0.02, "8 Å": -0.02, "11 Å": -0.01, "14 Å": 0.01, "17 Å": 0.03}}, "LAK": {"oxide_edges_nearest_the_defect_in_the_clean_stack_eV": {"valence": -3.46, "conduction": 2.76}, "bader_charges": {"O165": -1.44, "Ru60": 0.05, "Ru57": 0.05, "Ru46": 0.04, "Ru70": 0.21, "Ru73": 0.18}, "their_changes_from_the_clean_stack": {"O165": -0.02, "Ru60": -0.04, "Ru57": -0.02, "Ru46": 0.0, "Ru70": 0.03, "Ru73": 0.12}, "spin_on_the_near_atoms_muB": 0.0, "shift_of_the_oxide's_bands_eV_by_distance_from_that_interface": {"5 Å": -0.02, "8 Å": -0.02, "11 Å": -0.01, "14 Å": 0.01, "17 Å": 0.03}}, "r²SCAN": {"oxide_edges_nearest_the_defect_in_the_clean_stack_eV": {"valence": -3.29, "conduction": 3.07}, "bader_charges": {"O165": -1.4, "Ru60": 0.03, "Ru57": 0.03, "Ru46": 0.03, "Ru70": 0.21, "Ru73": 0.19}, "their_changes_from_the_clean_stack": {"O165": -0.02, "Ru60": -0.04, "Ru57": -0.03, "Ru46": -0.01, "Ru70": 0.03, "Ru73": 0.11}, "spin_on_the_near_atoms_muB": 0.0, "shift_of_the_oxide's_bands_eV_by_distance_from_that_interface": {"5 Å": -0.01, "8 Å": -0.01, "11 Å": 0.0, "14 Å": 0.02, "17 Å": 0.03}}, "PBEsol": {"oxide_edges_nearest_the_defect_in_the_clean_stack_eV": {"valence": -2.84, "conduction": 2.79}, "bader_charges": {"O165": -1.34, "Ru60": 0.03, "Ru57": 0.03, "Ru46": 0.03, "Ru70": 0.2, "Ru73": 0.18}, "their_changes_from_the_clean_stack": {"O165": -0.02, "Ru60": -0.03, "Ru57": -0.03, "Ru46": -0.01, "Ru70": 0.03, "Ru73": 0.11}, "spin_on_the_near_atoms_muB": 0.0, "shift_of_the_oxide's_bands_eV_by_distance_from_that_interface": {"5 Å": -0.01, "8 Å": -0.01, "11 Å": 0.0, "14 Å": 0.02, "17 Å": 0.03}}}, "run_times": ["search of the defect's forms with the learned potential PET-MAD (184 atoms): 224 s on 16 vCPUs (AMD EPYC).", "relaxation with r²SCAN, 4 runs (184 to 185 atoms): 163 to 390 s each on 16 vCPUs (AMD EPYC, Intel Xeon).", "single point with r²SCAN, 4 runs (184 to 185 atoms): 195 to 508 s each on 16 vCPUs (AMD EPYC, Intel Xeon).", "relaxations with a learned potential, and not DFT (184 atoms): 8 s on one shared H100.", "single point with HSE06, 2 runs (184 to 185 atoms): 42 to 1,002 s each on one H200.", "single point with HSE06 (185 atoms): 47 s on one H100.", "single point with LAK, 2 runs (184 to 185 atoms): 747 to 1,763 s each on 16 vCPUs (AMD EPYC, Intel Xeon).", "single point with PBEsol, 2 runs (184 to 185 atoms): 274 to 551 s each on 16 vCPUs (AMD EPYC, Intel Xeon)."]}